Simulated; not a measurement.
{"formula": "ThS2", "space_group": "Pnma", "property": "relaxed structure and ground state", "method": {"name": "MS2", "program": "VASP 6.6.1", "in_general": "The crystal is relaxed with density functional theory in VASP, a plane-wave PAW code, using MS2, a meta-GGA functional, with spin. DFT starts from a learned potential's guess (PET-MAD or PET-OMat) where that lies near the starting structure, and from the starting structure too where the guess goes far. A few collinear magnetic orders are tried wherever a moment survives, and the relaxation keeps the starting symmetry unless such an order lowers it. All this is at 0 K, for perfectly ordered crystals, without zero-point energy, spin–orbit coupling, a Hubbard U or long-range dispersion forces. VASP gives the energies, forces and stresses, and our own optimiser moves the atoms and the cell, with the stress corrected for the finite cutoff. In our tests, runs on one structure settled in states up to 0.17 eV per atom apart, and volumes were up to 8% too small."}, "notes": ["Thorium has no stable isotope, so this crystal is radioactive."], "structure": {"cell": {"a": 7.242, "b": 4.266, "c": 8.614}, "sites": [["Th", "4c", 0.2487, 0.25, 0.1189], ["S", "4c", 0.3599, 0.25, 0.4297], ["S", "4c", 0.4721, 0.25, 0.8347]], "relaxed_in": "MS2", "starting_structure": "a measured one from the Crystallography Open Database", "before_relaxation": {"space_group": "Pnma", "cell": {"a": 7.267, "b": 4.273, "c": 8.615}, "sites": [["Th", "4c", 0.2474, 0.25, 0.1198], ["S", "4c", 0.3597, 0.25, 0.4302], ["S", "4c", 0.4703, 0.25, 0.8338]]}}, "values": {"volume_Å3_per_atom": 22.18, "density_g_per_cm3": 7.39, "formation_energy_eV_per_atom": -2.103, "band_gap_eV": 1.21, "least_direct_gap_eV": 1.21, "magnetic_order": "none"}, "measured": ["Measured at an unlisted temperature: a = 7.267 Å, b = 4.273 Å and c = 8.615 Å (Zeitschrift für Naturforschung A 39, 778, 1984; COD 7222862). The relaxed volume is 0.5% smaller. In the measured cell, the relaxed fractional coordinates put every atom within 0.02 Å of its measured place."], "notes_on_the_results": {"notes": ["Relaxed ThS₂: space group Pnma, 12 atoms in the primitive cell, 22.18 Å³ per atom, 7.39 g/cm³", "Neighbours: Th has 9 S at 2.80 to 3.25 Å. S1 has 4 Th (3 at 2.80 and 1 at 2.85 Å). S2 has 5 Th (1 at 2.93, 2 at 2.97 and 2 at 3.25 Å).", "Formation energy: −2.103 eV per atom, from fcc Th (space group Fm-3m) and orthorhombic S₈ (space group Fddd).", "Magnetism: no moments survive from a start with parallel spins.", "Band gap (MS2): 1.21 eV, direct, at Γ."]}, "run_times": {"this_calculation": ["VASP, MS2 single point, 2 runs (12 atoms): 2.4 min (24 k-points, spin-polarised, light settings) and 2.9 min (72 k-points) on 4 vCPUs (Intel Xeon).", "The learned potential PET-OMat, finite-difference Hessian to precondition DFT's relaxation (12 atoms): 17 s on 4 vCPUs (Intel Xeon).", "VASP, MS2 relaxation (12 atoms, 24 k-points, 4 steps): 4.8 min on 4 vCPUs (Intel Xeon).", "VASP, MS2 single point with band energies (12 atoms, 32 k-points, bands at 83 k-points): 12 min on 4 vCPUs (AMD EPYC).", "Together these used 90 vCPU-minutes."]}}